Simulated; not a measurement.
{"formula": "ZnInP", "space_group": "R-3m", "property": "electric field gradients and quadrupole couplings", "method": {"name": "r²SCAN", "program": "dft", "known_error": "In our tests on 74 crystals, 83 quadrupole couplings of various elements lay typically 10% from the measured ones, and within 25% four times in five, though small ones can be far off."}, "notes": ["The gradients are for atoms at rest. Vzz is the tensor's principal value of largest size. A coupling is the size of eQVzz/h, for the isotope's tabulated quadrupole moment Q (Stone, IAEA, INDC(NDS)-0833, 2021).", "Spin–orbit coupling is left out, which can move the gradients at and beside In. In our tests it moved some heavy elements' by next to nothing, and Bi's in Bi₂Se₃ by over half."], "caution": "Some of these results are doubtful; see the notes after them.", "structure": {"cell": {"a": 3.965, "c": 27.689}, "sites": [["Zn", "6c", 0, 0, 0.1353], ["In", "6c", 0, 0, 0.3744], ["P", "6c", 0, 0, 0.2269]], "relaxed_in": "r²SCAN", "starting_structure": "a calculated one from the Alexandria database"}, "values": {"sites": {"Zn": {"Vzz_1e21_V_per_m2": 2.14, "asymmetry": 0.0, "isotope": "67Zn", "quadrupole_coupling_size_MHz": 6.31, "highest_NQR_line_MHz": 1.89}, "In": {"Vzz_1e21_V_per_m2": -2.41, "asymmetry": 0.0, "Vzz_axis": "along c", "isotope": "115In", "quadrupole_coupling_size_MHz": 45.0, "highest_NQR_line_MHz": 7.5}, "P": {"Vzz_1e21_V_per_m2": 1.83, "asymmetry": 0.0}}}, "ground_state": {"method": "r²SCAN", "program": "dft", "energy_above_hull_meV_per_atom": 105, "magnetic_order": "none"}, "notes_on_the_results": {"notes": ["By Löwdin's projections, In's p orbital along the axis of Vzz holds 0.54 electrons, and the two across it 0.47 each on average. These counts move charge from anions to cations, so they compare only between sites with like neighbours, and to about 0.03 electron. In our tests an imbalance of under 0.2 electron followed the gradient poorly.", "At Zn and P, a coarser mesh of k-points may change the gradient by up to a quarter, or by 0.04 × 10²¹ V/m² where it is small."]}, "run_times": {"this_property": ["r²SCAN single point with electric field gradients (6 atoms, 3,267 k-points): 12 s on 16 vCPUs (Intel Xeon).", "r²SCAN single point with electric field gradients (6 atoms, 2,000 k-points): 15 s on 4 vCPUs (AMD EPYC).", "r²SCAN single point (6 atoms, 784 k-points): 16 s on 4 vCPUs (Intel Xeon).", "Together these used 5.3 vCPU-minutes."]}}